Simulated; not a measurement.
{"formula": "GdZn12", "space_group": "I4/mmm", "property": "magnetic ground state among collinear orders", "method": {"name": "r²SCAN", "program": "dft", "known_error": "On compounds whose moments are Gd's in our tests, it told rightly whether a magnet has a net moment or is an antiferromagnet in 74 of 88, and gave a net moment to 14 of the 68 antiferromagnets. Its competing phases and elements may have used one too. Put on one zero, their energies agreed within 0.13 meV per atom in nine of ten, but about one magnetic run in fifty ended in another state."}, "notes": ["The moments are spins alone, and a site's is that within a sphere whose radius is about 0.4 of its atom's shortest bond.", "r²SCAN can choose the wrong magnetic order in a metal."], "caution": "Some of these results are doubtful; see the notes after them.", "structure": {"cell": {"a": 8.777, "c": 5.121}, "sites": [["Gd", "2a", 0, 0, 0], ["Zn", "8f", 0.25, 0.25, 0.25], ["Zn", "8i", 0.355, 0, 0], ["Zn", "8j", 0.2809, 0.5, 0]], "relaxed_in": "r²SCAN", "starting_structure": "a calculated one from the Open Quantum Materials Database"}, "values": {"magnetic_order": "antiferromagnetic", "kind_of_order_is_decided_in_this_method": true, "net_moment_μB_per_formula_unit": 0.0, "site_moments_μB": {"Gd": [7.14, -7.14]}, "list_of_orders": [{"order": "the ground state's order (spins opposed in none of the Gd–Gd pairs at 5.11 Å and all at 6.72 Å)", "energy_meV_per_magnetic_atom": -11.1}, {"order": "spins opposed in all of the Gd–Gd pairs at 5.11 Å and half at 6.72 Å", "energy_meV_per_magnetic_atom": -10.7}, {"order": "spins opposed in none of the Gd–Gd pairs at 5.11 Å and half at 6.72 Å", "energy_meV_per_magnetic_atom": -10.5}, {"order": "parallel spins", "energy_meV_per_magnetic_atom": 0}]}, "ground_state": {"method": "r²SCAN", "program": "dft", "energy_above_hull_meV_per_atom": 6}, "notes_on_the_results": {"notes": ["By their coarse meshes of k-points, the list's energies can be several meV off.", "Spins are parallel out to 5.12 Å, and opposed in all of the Gd–Gd pairs at 6.71 Å and in none at 8.78 Å. The spins form alternating (100) layers, 4.4 Å apart.", "This is the lowest state found from four collinear starts. The list's distances and energies, per Gd, are from rougher runs with fewer k-points, on the structure relaxed from parallel spins. With the two compared states relaxed and with the full k-points, this state lies 12.0 meV per Gd below parallel spins."]}}